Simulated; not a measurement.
{"formula": "Ni2Si", "space_group": "Pnma", "property": "Raman spectrum", "method": {"name": "harmonic modes at Γ, from force constants by perturbation theory in r²SCAN", "program": "The DFT code, with our own scripts for the modes and their symmetries", "known_error": "In our tests on 8 metals, half of 23 measured Raman lines were met within 2.1%, but three were 13 to 15% off."}, "notes": ["The lines' areas aren't calculated.", "The k-points can move a metal's low modes far: in our tests a denser mesh raised one by half in one metal, and made a large imaginary one real in another."], "caution": "Some of these results are doubtful; see the notes after them.", "values": {"lines_allowed_by_symmetry": 18, "strongest_line_cm-1": null, "strongest_line_percent_of_area": null, "strongest_line_efficiency_1e-9_per_cm_per_sr": null, "total_efficiency_1e-9_per_cm_per_sr": null, "lines": [{"frequency_cm-1": 111, "symmetry": "Ag", "kinetic_energy_and_motion": "Ni 85%"}, {"frequency_cm-1": 150, "symmetry": "Ag", "kinetic_energy_and_motion": "Ni 69%, Si 31%"}, {"frequency_cm-1": 176, "symmetry": "Ag", "kinetic_energy_and_motion": "Ni 96%"}, {"frequency_cm-1": 232, "symmetry": "Ag", "kinetic_energy_and_motion": "Ni 85%, Si 15%"}, {"frequency_cm-1": 308, "symmetry": "Ag", "kinetic_energy_and_motion": "Si 57%, Ni 43%; stretches Ni–Si"}, {"frequency_cm-1": 315, "symmetry": "B2g", "kinetic_energy_and_motion": "Si 70%, Ni 30%; stretches Ni–Si"}, {"frequency_cm-1": 387, "symmetry": "Ag", "kinetic_energy_and_motion": "Si 78%, Ni 22%; stretches Ni–Si"}, {"frequency_cm-1": 391, "symmetry": "B2g", "kinetic_energy_and_motion": "Si 91%; stretches Ni–Si"}, {"frequency_cm-1": 395, "symmetry": "B3g", "kinetic_energy_and_motion": "Si 81%, Ni 19%; stretches Ni–Si"}, {"frequency_cm-1": 398, "symmetry": "B1g", "kinetic_energy_and_motion": "Si 70%, Ni 30%; stretches Ni–Si"}], "other_lines_cm-1": [151, 162, 165, 197, 201, 203, 225, 279], "optical_modes_by_where_symmetry_allows_them": {"Raman": "6Ag + 3B1g + 6B2g + 3B3g", "infrared": "5B1u + 2B2u + 5B3u", "neither Raman nor infrared": "3Au"}}, "structure": {"cell": {"a": 4.935, "b": 3.698, "c": 7.006}, "sites": [["Ni", "4c", 0.042, 0.25, 0.2058], ["Ni", "4c", 0.1707, 0.25, 0.56], ["Si", "4c", 0.2102, 0.25, 0.8857]], "relaxed_in": "r²SCAN", "starting_structure": "a measured one from the Crystallography Open Database"}, "ground_state": {"method": "r²SCAN", "program": "dft", "energy_above_hull_meV_per_atom": 0, "magnetic_order": "none"}, "notes_on_the_results": {"notes": ["Of the 18 lines, 10 are described in full.", "In r²SCAN the crystal has no gap, so any laser would be in resonance.", "A separate calculation of its harmonic spectrum, by frozen waves, found no imaginary mode at its own wavevectors."]}, "run_times": {"this_property": ["r²SCAN DFPT Γ-point phonons with their ground state (12 atoms, 700 k-points): 15 min on 16 vCPUs (AMD EPYC)."]}}